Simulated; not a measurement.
{"formula": "Fe2CoGaC", "space_group": "C2/m", "property": "Bader charges", "method": {"name": "r²SCAN, with Bader's analysis of the density", "program": "our DFT code", "known_error": "In our tests on over 100 crystals, our DFT code's and VASP's mean charges of an element differed by 0.01 e in the median, and by about 0.3 e at most, in perchlorates, where our DFT code's match a calculation with all the electrons."}, "notes": ["A Bader charge is not an oxidation state: in a salt it's usually smaller, and in an alloy it also counts how the atoms share the space.", "Our own script averages the atoms' charges, and gives any maximum of the density on a bond between two like atoms of a non-metal or metalloid to those atoms.", "Electrons between the atoms, as in an electride, count as an atom's unless the density has a maximum there.", "The remaining notes are on the crystal's structure and ground state.", "r²SCAN puts the magnetic metals Cr, Fe and Co too low in energy beside many of their compounds, so one that has been made can seem unstable, most of all where that element is among its competing phases.", "r²SCAN can give a metal moments that are too large, or that the real one lacks, and can choose the wrong order."], "caution": "The crystal's structure or ground state is in some doubt; see the notes after the results.", "structure": {"cell": {"a": 5.564, "b": 5.226, "c": 3.78, "beta": 91.55}, "sites": [["Fe", "4e", 0.25, 0.25, 0], ["Co", "2c", 0, 0, 0.5], ["Ga", "2d", 0, 0.5, 0.5], ["C", "2a", 0, 0, 0]], "relaxed_in": "r²SCAN", "starting_structure": "a calculated one from the Alexandria database"}, "values": {"mean_charges_e": {"Fe": 0.52, "Co": 0.24, "Ga": 0.07, "C": -1.35}, "mean_basin_volumes_Å3": {"Fe": 10.6, "Co": 11.0, "Ga": 14.3, "C": 8.6}}, "ground_state": {"method": "r²SCAN", "program": "our DFT code", "energy_above_hull_meV_per_atom": 202, "magnetic_order": "antiferromagnetic"}, "notes_on_the_results": {"notes": ["The remaining notes are on the crystal's structure and ground state.", "The crystal's relaxation began in space group P4/mmm with 5 atoms in the primitive cell, and didn't keep that symmetry.", "Against the structure on which the magnetic orders were first compared, the lowest one's relaxation strains the crystal by up to 4.3%."]}, "run_times": {"this_property": ["Our DFT code, r²SCAN single point with Bader charges (10 atoms, 800 k-points, spin-polarised): 64 s on 16 vCPUs (AMD EPYC)."]}}